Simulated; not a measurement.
{"formula": "TbCr2Si2", "space_group": "I4/mmm", "property": "orbital make-up of the electronic states", "method": {"name": "r²SCAN, with Löwdin's projections of the states", "program": "our DFT code", "known_error": "In our tests on 61 crystals, our DFT code and VASP agreed within 0.05 eV on a centre and 1 point on a share nine times in ten, but another choice of orbitals often changes a share by 10 to 60% of itself, and typically moves a centre by 0.1 eV, or by 0.3 for an early metal's d and 0.7 for a metal's p."}, "notes": ["Our DFT code projects the states on free atoms' orbitals, made orthogonal by Löwdin's method, and our own script averages over energy, so counts and shares are approximate.", "A shell's centre is the mean energy of the middle 80% of its filled states, over all its element's atoms, and its marks are the means around their 10% and 90% points. Its count includes its share of the bonds, so a formally empty shell has one too.", "Energies are from the Fermi level, and states are counted down to −17 eV. A shell may have gaps between its marks, so its centre is a mean and needn't be a level. Weight in a distant band can pull a mark far out, and the centre too.", "Densities of states are of both spins, and are converged to about 5%, except beside narrow peaks and in dips. Those at the Fermi level are averaged over about 0.1 eV, so beside a steep edge they take in its tail.", "The rest of the states lies in shells that aren't named, such as most elements' outer s, or in no orbital, as between the atoms. Most metals' empty p shells aren't projected on, so their neighbours' counts and shares take in part of that weight.", "The d shell of Tb is wide enough to take in part of the neighbours' states, so its weight in the filled states and at the Fermi level can be too high.", "The remaining notes are on the crystal's structure and ground state.", "Tb is calculated as trivalent, with its 4f electrons held in the core, so their moment and levels are left out. Its PAW file is pslibrary's, regenerated with an added f projector that was set by agreement with VASP.", "r²SCAN can give a metal moments that are too large, or that the real one lacks, and can choose the wrong order.", "r²SCAN's large moments on Cr made several metals' volumes over 5% too large in our tests."], "values": {"filled_shells": {"Tb 5d": {"electrons_per_atom": 2.3, "centre_eV": -2.43, "lower_mark_eV": -7.4, "upper_mark_eV": -0.4}, "Cr 3d": {"electrons_per_atom": 5.0, "centre_eV": -1.97, "lower_mark_eV": -3.9, "upper_mark_eV": -0.7}, "Si 3p": {"electrons_per_atom": 3.1, "centre_eV": -3.0, "lower_mark_eV": -5.7, "upper_mark_eV": -1.0}}, "states_at_the_fermi_level_per_eV_per_atom": 0.42, "mean_states_per_eV_per_atom_in_ranges_from_the_fermi_level": {"−1.5 to 0 eV": 0.84, "−0.3 to 0 eV": 0.51, "0 to 0.3 eV": 0.26, "0 to 1.5 eV": 0.43}, "shares_at_the_fermi_level_percent": {"Cr 3d": 53, "Tb 5d": 20, "Si 3p": 19, "the rest": 9}, "states_at_the_fermi_level_per_eV_per_atom_of_its_element": {"Tb 5d": 0.41, "Cr 3d": 0.55, "Si 3p": 0.2}}, "structure": {"cell": {"a": 3.986, "c": 10.7}, "sites": [["Tb", "2a", 0, 0, 0], ["Cr", "4d", 0, 0.5, 0.25], ["Si", "4e", 0, 0, 0.3885]], "relaxed_in": "r²SCAN", "starting_structure": "a calculated one from the Materials Project"}, "ground_state": {"method": "r²SCAN", "program": "our DFT code", "energy_above_hull_meV_per_atom": 0, "magnetic_order_without_4f_moments": "antiferromagnetic"}, "notes_on_the_results": {"notes": ["Within 1.5 eV of the Fermi level the density of states, per eV and atom and averaged over about 0.1 eV, is highest (1.53) at −1.40 eV. It stays above half of that from −1.58 to −0.78 eV, which reaches beyond those 1.5 eV. Within 1.5 eV of the Fermi level it is lowest (0.18) at +0.45 eV."]}, "run_times": {"this_property": ["Our DFT code, r²SCAN single point with density of states (5 atoms, 10×10×10 k-mesh, 18×18×18 k-mesh for the density of states, spin-polarised): 31 s on 16 vCPUs (AMD EPYC)."]}}